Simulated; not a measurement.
{"formula": "K4HgSb2", "space_group": "R-3m", "property": "phonon spectrum", "method": {"name": "harmonic phonons by finite displacements in r²SCAN+rVV10", "program": "The DFT code for the forces and phonopy 4.13 for the interpolation, with our own scripts for the force constants and sums", "known_error": "In our tests of r²SCAN on insulators without moments, the highest optical frequency at Γ, without any longitudinal shift, was typically 1.3% from the measured one (91 crystals) and the entropy at 298 K 1.2% (62), with nine in ten within about 6 and 4%, but one soft polar mode was 30% too low."}, "notes": ["The force constants are from frozen waves at 4 distinct wavevectors, on a superlattice that is at least 11 Å across.", "The LO–TO splitting is from Born charges and ε∞ found by perturbation theory with r²SCAN.", "The optical frequencies at Γ are without the shift of the longitudinal modes.", "The sums over the modes are given whether or not the crystal survives to each temperature, and leave out anharmonicity and thermal expansion.", "An instability between the calculated wavevectors could be missed, as could a weak one to a uniform strain.", "The Debye temperature is that of a Debye spectrum with the same mean frequency, and can lie far from the usual one, which rests on the sound waves.", "The dispersion's lines are in the reciprocal axes of the conventional cell, and run from Γ up to the wave that doubles the primitive cell. A point with * is interpolated, which is least sure for the lowest branches, and can make a real mode imaginary. At ζ = 0 the longitudinal modes have their shift for that direction.", "Wavevectors q are in the reciprocal axes of the conventional cell.", "The values leave out spin–orbit coupling.", "The remaining notes are on the crystal's structure and ground state.", "The gap in r²SCAN+rVV10 is typically 20 to 30% too narrow, by our tests.", "With spin–orbit coupling a gap in r²SCAN+rVV10 is usually too narrow, so it needn't be nearer the real one than the gap without."], "structure": {"cell": {"a": 5.957, "c": 29.637}, "sites": [["K", "6c", 0, 0, 0.2075], ["K", "6c", 0, 0, 0.3845], ["Hg", "3a", 0, 0, 0], ["Sb", "6c", 0, 0, 0.0895]], "relaxed_in": "r²SCAN+rVV10", "starting_structure": "a calculated one from the Open Quantum Materials Database"}, "values": {"has_imaginary_modes": false, "highest_frequency_cm-1": 203, "optical_frequencies_at_gamma_cm-1": [24, 24, 48, 48, 61, 69, 103, 103, 103, 106, 108, 108, 111, 111, 114, 114, 151, 192], "highest_longitudinal_frequency_at_gamma_cm-1": 203, "frequencies_at_zone_boundary_cm-1": {"q = (0, 0, 3/2)": [13, 13, 18, 18, 40, 49, 49, 64, 68, 100, 103, 103, 105, 107, 107, 113, 113, 114, 114, 159, 202], "q = (1/2, 0, 1/2)": [25, 31, 37, 44, 54, 54, 57, 70, 78, 86, 88, 91, 92, 103, 109, 120, 121, 122, 124, 149, 191], "q = (0, 1/2, 1)": [33, 34, 39, 39, 54, 56, 57, 70, 80, 83, 84, 86, 98, 106, 108, 112, 116, 125, 128, 151, 194]}, "dispersion_cm-1": {"(ζ, 0, 0)": {"ζ = 0": [0, 0, 0, 24, 24, 48, 49, 61, 69, 103, 103, 104, 106, 108, 111, 111, 114, 114, 130, 151, 192], "ζ = 3/8*": [23, 30, 37, 41, 52, 53, 55, 66, 80, 86, 89, 92, 94, 101, 110, 118, 119, 122, 127, 149, 191], "ζ = 3/4*": [26, 30, 30, 37, 44, 51, 52, 62, 73, 89, 92, 98, 101, 105, 107, 115, 116, 121, 125, 152, 196], "ζ = 9/8*": [16, 22, 25, 27, 36, 48, 49, 63, 69, 96, 98, 99, 106, 107, 109, 111, 115, 118, 119, 156, 200], "ζ = 3/2": [33, 34, 39, 39, 54, 56, 57, 70, 80, 83, 84, 86, 98, 106, 108, 112, 116, 125, 128, 151, 194]}, "(ζ, ζ, 0)": {"ζ = 0": [0, 0, 0, 24, 24, 48, 49, 61, 69, 103, 103, 104, 106, 108, 111, 111, 114, 114, 130, 151, 192], "ζ = 1/6*": [19, 27, 36, 39, 47, 51, 51, 64, 76, 90, 90, 93, 101, 106, 107, 118, 119, 120, 129, 150, 191], "ζ = 1/4*": [26, 34, 37, 48, 52, 57, 59, 64, 78, 83, 85, 90, 95, 106, 111, 116, 120, 122, 126, 149, 191], "ζ = 1/3*": [31, 37, 37, 51, 54, 56, 62, 71, 72, 79, 83, 92, 93, 105, 111, 117, 120, 121, 126, 150, 192], "ζ = 1/2": [33, 34, 39, 39, 54, 56, 57, 70, 80, 83, 84, 86, 98, 106, 108, 112, 116, 125, 128, 151, 194]}, "(0, 0, ζ)": {"ζ = 0": [0, 0, 0, 24, 24, 48, 48, 67, 69, 103, 103, 103, 108, 108, 111, 111, 114, 114, 116, 151, 203], "ζ = 3/8*": [4, 4, 14, 23, 23, 48, 48, 66, 69, 103, 103, 103, 107, 107, 112, 112, 114, 114, 114, 152, 203], "ζ = 3/4*": [8, 8, 22, 22, 27, 49, 49, 65, 69, 103, 103, 103, 107, 107, 109, 112, 112, 114, 114, 155, 203], "ζ = 9/8*": [12, 12, 19, 19, 37, 49, 49, 65, 68, 102, 103, 103, 105, 107, 107, 113, 113, 114, 114, 158, 202], "ζ = 3/2": [13, 13, 18, 18, 40, 49, 49, 64, 68, 100, 103, 103, 105, 107, 107, 113, 113, 114, 114, 159, 202]}}, "density_of_states": {"bin_width_cm-1": 20, "percent_of_modes": [1, 16, 15, 11, 17, 22, 9, 5, 0, 5, 0]}, "mean_frequency_cm-1": 87, "mean_frequency_by_element_cm-1": {"K": 94, "Hg": 64, "Sb": 86}, "debye_temperature_of_the_mean_frequency_K": 168, "widest_gap_cm-1": 32, "branch_groups": [{"branches": 19, "range_cm-1": [0, 130], "kinetic_energy_percent": {"K": 62, "Sb": 24, "Hg": 13}}, {"branches": 1, "range_cm-1": [149, 159], "kinetic_energy_percent": {"Sb": 88, "K": 12}}, {"branches": 1, "range_cm-1": [191, 203], "kinetic_energy_percent": {"Hg": 49, "Sb": 49}}], "zero_point_energy_meV_per_atom": 16.2, "vibrational_free_energy_meV_per_atom": {"50 K": 14, "100 K": 4, "200 K": -30, "298 K": -76, "600 K": -263, "1000 K": -571}, "vibrational_entropy_J_per_K_mol_atoms": {"50 K": 11.5, "100 K": 24.5, "200 K": 40.4, "298 K": 50.1, "600 K": 67.4, "1000 K": 80.1}, "isochoric_heat_capacity_J_per_K_mol_atoms": {"50 K": 15.3, "100 K": 21.5, "200 K": 24.0, "298 K": 24.5, "600 K": 24.8, "1000 K": 24.9}, "isochoric_specific_heat_at_298_K_J_per_g_K": 0.286, "mean_on_site_force_constant_N_per_m": {"K": 22, "Hg": 90, "Sb": 72}, "rms_displacement_along_one_axis_at_298_K_Å": {"K": 0.193, "Hg": 0.17, "Sb": 0.166}, "rms_displacement_along_one_axis_at_0_K_Å": {"K": 0.073, "Hg": 0.046, "Sb": 0.049}, "rms_displacement_by_axis_at_298_K_Å": {"K": {"c": 0.214, "perpendicular to c": 0.182}, "Hg": {"c": 0.152, "perpendicular to c": 0.178}, "Sb": {"c": 0.152, "perpendicular to c": 0.173}}}, "ground_state": {"method": "r²SCAN+rVV10", "program": "dft", "energy_above_hull_meV_per_atom": 0, "magnetic_order": "none"}, "notes_on_the_results": {"notes": ["The zone's boundary is listed only where a wave doubles the cell. The softest mode there has 68% of its kinetic energy on Sb and 32% on K, and moves the atoms mostly perpendicular to c."]}, "run_times": {"this_property": ["r²SCAN+rVV10 single point (7 atoms, 128 k-points): 20 s on 4 vCPUs (Intel Xeon).", "r²SCAN+rVV10 single point, 28 runs: from 11 s (7 atoms, 128 k-points) to 45 s (14 atoms, 64 k-points) on 16 vCPUs (Intel Xeon), summing to 13 min.", "r²SCAN DFPT permittivity and Born charges with their ground state (7 atoms, 108 k-points, further k-points of its own for the field's response): 51 s on 16 vCPUs (Intel Xeon).", "phonopy, phonon spectrum and thermal properties from given force constants (7 atoms): 3 s on 4 vCPUs (AMD EPYC).", "phonopy, phonon density of states from given force constants (7 atoms): 2 s on 4 vCPUs (AMD EPYC).", "phonopy, phonon dispersion from given force constants (7 atoms): 2 s on 4 vCPUs (AMD EPYC).", "Together these used 3.6 vCPU-hours."]}}